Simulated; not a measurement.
{"formula": "La2AgInSe5", "space_group": "Cmc2_1", "property": "orbital make-up of the electronic states", "method": {"name": "r²SCAN+rVV10, with Löwdin's projections of the states", "program": "our DFT code", "known_error": "In our tests on 61 crystals, our DFT code and VASP agreed within 0.05 eV on a centre and 1 point on a share nine times in ten, but another choice of orbitals often changes a share by 10 to 60% of itself, and typically moves a centre by 0.1 eV, or by 0.3 for an early metal's d and 0.7 for a metal's p."}, "notes": ["Our DFT code projects the states on free atoms' orbitals, made orthogonal by Löwdin's method, and our own script averages over energy, so counts and shares are approximate.", "A shell's centre is the mean energy of the middle 80% of its filled states, over all its element's atoms, and its marks are the means around their 10% and 90% points. Its count includes its share of the bonds, so a formally empty shell has one too.", "Energies are from the valence-band top, and states are counted down to −12 eV, or −17 for La 5d, In 5s, In 5p and Se 4p. A shell may have gaps between its marks, so its centre is a mean and needn't be a level. Weight in a distant band can pull a mark far out, and the centre too.", "The shares of the highest filled and the lowest empty state are means over any states that are degenerate with them. Those within 0.3 eV can differ, since a flatter band nearby can outweigh that state.", "The rest of the states lies in shells that aren't named, such as most elements' outer s, or in no orbital, as between the atoms. Most metals' empty p shells aren't projected on, so their neighbours' counts and shares take in part of that weight.", "The d shell of La is wide enough to take in part of the neighbours' states, so its weight in the filled states can be too high.", "The f shell of La is empty in the free atom, so its count is mixed in from other states, and its weight in the filled states depends much on the projection.", "r²SCAN puts the empty f levels of La too low, so their share of the lowest empty states can be too high.", "These states are calculated without spin–orbit coupling, which would split In 5p and Se 4p.", "The remaining notes are on the crystal's structure and ground state.", "r²SCAN+rVV10 puts Cu's and Ag's filled d levels too high, so such a compound's gap is typically 0.6 to 1.1 eV too narrow, and can close."], "caution": "The crystal's structure or ground state is in some doubt; see the notes after the results.", "structure": {"cell": {"a": 4.212, "b": 18.125, "c": 11.885}, "sites": [["Ag", "4a", 0, 0.2256, 0], ["La", "4a", 0, 0.1151, 0.2939], ["La", "4a", 0, 0.1272, 0.6722], ["In", "4a", 0, 0.4095, 0.469], ["Se", "4a", 0, 0.031, 0.0597], ["Se", "4a", 0, 0.2966, 0.3279], ["Se", "4a", 0, 0.3048, 0.6509], ["Se", "4a", 0, 0.3682, 0.9857], ["Se", "4a", 0, 0.486, 0.2734]], "relaxed_in": "r²SCAN+rVV10", "starting_structure": "a calculated one from the Alexandria database"}, "values": {"filled_shells": {"Ag 4d": {"electrons_per_atom": 9.8, "centre_eV": -3.4, "lower_mark_eV": -4.1, "upper_mark_eV": -1.5}, "La 5d": {"electrons_per_atom": 1.8, "centre_eV": null, "lower_mark_eV": null, "upper_mark_eV": -0.9}, "La 4f": {"electrons_per_atom": 0.2, "centre_eV": -1.45, "lower_mark_eV": -3.3, "upper_mark_eV": -0.3}, "In 5s": {"electrons_per_atom": 1.0, "centre_eV": -6.27, "lower_mark_eV": -12.8, "upper_mark_eV": -3.1}, "In 5p": {"electrons_per_atom": 1.7, "centre_eV": null, "lower_mark_eV": null, "upper_mark_eV": -1.5}, "Se 4p": {"electrons_per_atom": 4.6, "centre_eV": -2.29, "lower_mark_eV": -4.5, "upper_mark_eV": -0.5}}, "shares_within_0.3_eV_of_the_valence_band_top_percent": {"Se 4p": 77, "Ag 4d": 10, "La 5d": 6, "La 4f": 3, "In 5p": 1, "the rest": 3}, "shares_within_0.3_eV_of_the_conduction_band_bottom_percent": {"In 5s": 32, "La 5d": 27, "Se 4p": 21, "La 4f": 5, "In 5p": 2, "Ag 4d": 1, "the rest": 11}, "shares_of_the_highest_filled_state_percent": {"Se 4p": 85, "Ag 4d": 7, "La 5d": 4, "La 4f": 1, "the rest": 3}, "shares_of_the_lowest_empty_state_percent": {"In 5s": 40, "Se 4p": 22, "La 5d": 16, "La 4f": 3, "In 5p": 1, "Ag 4d": 1, "the rest": 16}}, "ground_state": {"method": "r²SCAN+rVV10", "program": "our DFT code", "energy_above_hull_meV_per_atom": 31, "magnetic_order": "none"}, "notes_on_the_results": {"notes": ["Part of La 5d lies far down, among the s bands, which pull its lower mark down to −11.2 eV, and can pull its centre too, which comes out at −3.25 eV, so neither is given as a value.", "Part of In 5p lies far down, among the s bands, which pull its lower mark down to −12.8 eV, and can pull its centre too, which comes out at −5.69 eV, so neither is given as a value.", "The remaining notes are on the crystal's structure and ground state.", "The crystal lies 31 meV per atom above another structure of this formula, one built by analogy with a form of La₂CuInSe₅, in space group Pnma."]}, "run_times": {"this_property": ["Our DFT code, r²SCAN+rVV10 single point with density of states (18 atoms, 108 k-points, 980-point k-mesh for the density of states): 6.3 min on 16 vCPUs (Intel Xeon)."]}}